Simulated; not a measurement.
{"formula": "C34H28N4", "space_group": "C2/m", "property": "electric field gradients and quadrupole couplings", "method": {"name": "r²SCAN+rVV10", "program": "dft", "known_error": "In our tests on 74 crystals, 83 quadrupole couplings of various elements lay typically 10% from the measured ones, and within 25% four times in five, though small ones can be far off."}, "notes": ["The gradients are for atoms at rest. Vzz is the tensor's principal value of largest size. A coupling is the size of eQVzz/h, for the isotope's tabulated quadrupole moment Q (Stone, IAEA, INDC(NDS)-0833, 2021). A site's number counts its element's sites in the structure's order.", "Our tests had no ²H, and no ¹⁴N in a molecule. Where water or a CH₃, NH₃ or NH₄ group turns, a measured coupling is an average, and can be far smaller."], "caution": "The crystal's structure or ground state is in some doubt; see the notes after the results.", "values": {"sites": {"C1": {"Vzz_1e21_V_per_m2": 3.14, "asymmetry": 0.28}, "C2": {"Vzz_1e21_V_per_m2": -1.85, "asymmetry": 0.65}, "C3": {"Vzz_1e21_V_per_m2": -1.87, "asymmetry": 0.6}, "C4": {"Vzz_1e21_V_per_m2": 0.4, "asymmetry": 0.05}, "C5": {"Vzz_1e21_V_per_m2": -3.14, "asymmetry": 0.01}, "C6": {"Vzz_1e21_V_per_m2": 0.37, "asymmetry": 0.11}, "C7": {"Vzz_1e21_V_per_m2": -3.2, "asymmetry": 0.03}, "C8": {"Vzz_1e21_V_per_m2": 3.07, "asymmetry": 0.2}, "C9": {"Vzz_1e21_V_per_m2": 2.85, "asymmetry": 0.1}, "C10": {"Vzz_1e21_V_per_m2": 2.97, "asymmetry": 0.11}, "C11": {"Vzz_1e21_V_per_m2": 2.74, "asymmetry": 0.17}, "C12": {"Vzz_1e21_V_per_m2": 2.76, "asymmetry": 0.19}, "C13": {"Vzz_1e21_V_per_m2": 2.9, "asymmetry": 0.33}, "C14": {"Vzz_1e21_V_per_m2": 2.65, "asymmetry": 0.02}, "C15": {"Vzz_1e21_V_per_m2": 2.81, "asymmetry": 0.36}, "C16": {"Vzz_1e21_V_per_m2": 0.77, "asymmetry": 0.33}, "H1": {"Vzz_1e21_V_per_m2": 2.82, "asymmetry": 0.08, "isotope": "2H", "quadrupole_coupling_size_MHz": 0.195, "highest_NQR_line_MHz": 0.15}, "H2": {"Vzz_1e21_V_per_m2": 2.79, "asymmetry": 0.04, "isotope": "2H", "quadrupole_coupling_size_MHz": 0.193, "highest_NQR_line_MHz": 0.146}, "H3": {"Vzz_1e21_V_per_m2": 2.83, "asymmetry": 0.07, "isotope": "2H", "quadrupole_coupling_size_MHz": 0.196, "highest_NQR_line_MHz": 0.151}, "H4": {"Vzz_1e21_V_per_m2": 2.75, "asymmetry": 0.08, "isotope": "2H", "quadrupole_coupling_size_MHz": 0.19, "highest_NQR_line_MHz": 0.146}, "H5": {"Vzz_1e21_V_per_m2": 2.82, "asymmetry": 0.06, "isotope": "2H", "quadrupole_coupling_size_MHz": 0.195, "highest_NQR_line_MHz": 0.149}, "H6": {"Vzz_1e21_V_per_m2": 2.84, "asymmetry": 0.07, "isotope": "2H", "quadrupole_coupling_size_MHz": 0.196, "highest_NQR_line_MHz": 0.151}, "H7": {"Vzz_1e21_V_per_m2": 2.8, "asymmetry": 0.03, "isotope": "2H", "quadrupole_coupling_size_MHz": 0.194, "highest_NQR_line_MHz": 0.147}, "H8": {"Vzz_1e21_V_per_m2": 2.75, "asymmetry": 0.02, "isotope": "2H", "quadrupole_coupling_size_MHz": 0.19, "highest_NQR_line_MHz": 0.144}, "H9": {"Vzz_1e21_V_per_m2": 2.8, "asymmetry": 0.03, "isotope": "2H", "quadrupole_coupling_size_MHz": 0.193, "highest_NQR_line_MHz": 0.146}, "H10": {"Vzz_1e21_V_per_m2": 2.78, "asymmetry": 0.04, "isotope": "2H", "quadrupole_coupling_size_MHz": 0.192, "highest_NQR_line_MHz": 0.146}, "N1": {"Vzz_1e21_V_per_m2": -8.69, "asymmetry": 0.08, "Vzz_axis": "towards a neighbouring C", "isotope": "14N", "quadrupole_coupling_size_MHz": 4.29, "highest_NQR_line_MHz": 3.3}, "N2": {"Vzz_1e21_V_per_m2": -8.5, "asymmetry": 0.1, "Vzz_axis": "towards a neighbouring C", "isotope": "14N", "quadrupole_coupling_size_MHz": 4.2, "highest_NQR_line_MHz": 3.25}}}, "structure": {"cell": {"a": 19.149, "b": 6.62, "c": 12.588, "beta": 127.31}, "sites": [["C", "4i", 0.0144, 0, 0.4031], ["C", "4i", 0.0708, 0, 0.6355], ["C", "4i", 0.0854, 0, 0.5383], ["C", "4i", 0.1245, 0, 0.2457], ["C", "4i", 0.1431, 0, 0.7736], ["C", "4i", 0.1679, 0, 0.1761], ["C", "4i", 0.1725, 0, 0.5781], ["C", "4i", 0.268, 0, 0.2763], ["C", "4i", 0.312, 0, 0.4141], ["C", "4i", 0.3177, 0, 0.2288], ["C", "4i", 0.4039, 0, 0.5048], ["C", "4i", 0.4094, 0, 0.315], ["C", "4i", 0.4497, 0, 0.6465], ["C", "4i", 0.4536, 0, 0.4553], ["C", "4i", 0.4609, 0, 0.2672], ["C", "8j", 0.138, 0.8105, 0.0879], ["H", "4i", 0.0254, 0, 0.3285], ["H", "4i", 0.0532, 0, 0.1699], ["H", "4i", 0.2759, 0, 0.4548], ["H", "4i", 0.2852, 0, 0.1222], ["H", "4i", 0.411, 0, 0.6833], ["H", "4i", 0.4266, 0, 0.16], ["H", "8j", 0.0664, 0.1895, 0.0141], ["H", "8j", 0.1426, 0.1343, 0.308], ["H", "8j", 0.1573, 0.3262, 0.1482], ["H", "8j", 0.1663, 0.1957, 0.0345], ["N", "4i", 0.2018, 0, 0.8858], ["N", "4i", 0.2435, 0, 0.6113]], "relaxed_in": "r²SCAN+rVV10", "starting_structure": "a measured one from the Crystallography Open Database"}, "ground_state": {"method": "r²SCAN+rVV10", "program": "dft", "energy_above_hull_meV_per_atom": 189, "magnetic_order": "none"}, "notes_on_the_results": {"notes": ["By Löwdin's projections, N1's p orbital along the axis of Vzz holds 1.49 electrons, and the two across it 1.08 each on average; N2's p orbital along the axis of Vzz holds 1.49 electrons, and the two across it 1.08 each on average. These counts move charge from anions to cations, so they compare only between sites with like neighbours, and to about 0.03 electron. In our tests such counts followed large changes of a gradient, but not always those of about 10%.", "The remaining notes are on the crystal's structure and ground state.", "Its volume ends 6% smaller than in the measured structure from which it began. The calculation leaves out thermal and zero-point expansion.", "In our tests on crystals of molecules, so narrow a gap in r²SCAN+rVV10 was typically 25 to 40% narrower than HSE06's, which may itself be too narrow."]}, "run_times": {"this_property": ["r²SCAN+rVV10 single point with electric field gradients (66 atoms, 72 k-points): 23 s on 16 vCPUs (Intel Xeon).", "r²SCAN+rVV10 single point (66 atoms, 72 k-points): 34 s on 16 vCPUs (AMD EPYC).", "Together these used 15 vCPU-minutes."]}}